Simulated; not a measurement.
{"material": "amorphous AlNbO₄ on monolayer WSe₂", "family": "amorphous insulators on monolayer channels", "design": {"channel": "WSe2", "host": "Nb", "guest": "Al", "share": 0.5, "nitrogen": 0}, "what": "one cell of amorphous AlNbO₄", "formula": "Al18Nb18O72", "method": "Quenched from the melt with the learned potential PET-MAD, which also gave the vibrations, and relaxed with its cell in r²SCAN (our DFT code). The gap with vibrations is from one snapshot, so its difference from the gap at rest is noisy. A gap is at Γ. It passes over one filled level for every 20 anions, and up to as many empty ones that are spread over fewer than ten atoms. The number of empty levels that are passed over is 0 in r²SCAN, 0 in HSE06, and in dielectric-dependent PBE0 0 at rest and 1 in the snapshot. So those four gaps may not all end on the same level. With no empty level passed over in each, and the same filled ones, the gaps would be 3.50, 4.60, 5.90 and 5.52 eV. Our DFT code is version 0.2.0, and VASP is version 6.6.1, in our patched build r10. PET-MAD gives forces in two ways, as the gradient of its energy and by a quicker direct prediction, which needn't agree with it. This cell was quenched with the gradient, and the glasses in the method's own check against measurements with the direct forces. The optical permittivity is from r²SCAN in VASP.", "check_against_measurements": {"summary": "This method failed its check, against 20 barriers for holes by photoemission on MoS₂ and WS₂ of one or more layers. A change of insulator was 1.31 eV off (root mean square), where 0.5 was allowed and predicting no change gives 1.28. The values were 1.0 eV off, and the worst, one each of TiO₂ and ZnO, 2.5 eV. Three changes of channel on silica were 0.95 eV off, against 0.57. Six conduction edges by internal photoemission were from 0.4 eV too low to 1.4 eV too high. These figures are from before hydrogen was tethered to the anions in the melt. The channel's gap, which the barrier for electrons subtracts, is unchecked, as are the density, the permittivity and the bonds.", "properties": {}}, "caveats": ["By our own rule, a cell is partly crystallised if its cations' strongest Bragg peak is over half a perfect crystal's. Glassy ones have 0.15 to 0.4 of it, and some lie between.", "The hybrid's gaps of these glasses can miss those of real films by about 2 eV either way. Silica's is 9.9 eV against a measured 8.9 (Afanas'ev and Stesmans, 2000)."], "quench_ps": 13.8, "partly_crystallised": false, "density_g_cm3": 3.407, "optical_permittivity_zz": 3.274, "gap_ev": {"r2scan": 3.496, "hse06": 4.604, "dielectric_dependent_pbe0": 5.901, "dielectric_dependent_pbe0_with_vibrations": 5.849}, "cations": {"Al": {"anions_around": 4.167, "median_bond_angstrom": 1.779}, "Nb": {"anions_around": 5.222, "median_bond_angstrom": 1.927}}, "largest_force_left_ev_angstrom": 0.064, "structure_from_learned_potential": {"lattice_angstrom": [[11.747, 0.0, 0.0], [0.0, 11.747, 0.0], [0.0, 0.0, 11.747]], "sites_fractional": [["Nb", 0.8816, 0.8494, 0.8207], ["O", 0.7111, 0.019, 0.1221], ["O", 0.8015, 0.4185, 0.5755], ["Nb", 0.3538, 0.8335, 0.8158], ["Al", 0.3277, 0.0563, 0.6893], ["Nb", 0.2704, 0.5499, 0.7612], ["O", 0.7422, 0.593, 0.0769], ["Nb", 0.1146, 0.4038, 0.4995], ["Al", 0.2823, 0.2288, 0.3393], ["O", 0.9634, 0.1901, 0.2094], ["Al", 0.7939, 0.5541, 0.6442], ["O", 0.0066, 0.7822, 0.375], ["O", 0.8897, 0.5005, 0.7512], ["Al", 0.9045, 0.3518, 0.7005], ["Al", 0.1085, 0.9861, 0.7189], ["Al", 0.4481, 0.0429, 0.4434], ["Nb", 0.9907, 0.8306, 0.1059], ["O", 0.4629, 0.3515, 0.5714], ["Al", 0.9333, 0.3146, 0.2834], ["O", 0.6791, 0.5869, 0.7342], ["O", 0.7418, 0.8605, 0.731], ["O", 0.8894, 0.4132, 0.1816], ["O", 0.2268, 0.697, 0.2862], ["Nb", 0.3574, 0.2749, 0.892], ["O", 0.3119, 0.093, 0.3976], ["O", 0.8652, 0.5904, 0.3127], ["Al", 0.9955, 0.4866, 0.8601], ["O", 0.209, 0.2697, 0.9382], ["O", 0.342, 0.4103, 0.7999], ["O", 0.8384, 0.9731, 0.9027], ["O", 0.0685, 0.5658, 0.4823], ["O", 0.1097, 0.9032, 0.2026], ["O", 0.6665, 0.2297, 0.5635], ["O", 0.5167, 0.7759, 0.7656], ["Nb", 0.5539, 0.0811, 0.0511], ["O", 0.0044, 0.8275, 0.9534], ["O", 0.4937, 0.9132, 0.4808], ["O", 0.8407, 0.7937, 0.1685], ["O", 0.5485, 0.1298, 0.3715], ["Al", 0.3864, 0.4797, 0.5569], ["O", 0.2103, 0.8889, 0.4331], ["O", 0.843, 0.0091, 0.3443], ["O", 0.6411, 0.0713, 0.7062], ["O", 0.4331, 0.1525, 0.9688], ["Nb", 0.078, 0.0863, 0.1905], ["O", 0.8533, 0.2506, 0.3974], ["O", 0.0202, 0.336, 0.6033], ["O", 0.9169, 0.5283, 0.9777], ["O", 0.4721, 0.7335, 0.3315], ["Al", 0.9148, 0.1075, 0.4324], ["O", 0.2322, 0.3075, 0.456], ["O", 0.3343, 0.5892, 0.922], ["Al", 0.147, 0.8171, 0.3276], ["O", 0.7001, 0.1557, 0.9574], ["O", 0.5896, 0.2223, 0.1441], ["Nb", 0.5499, 0.2616, 0.2893], ["O", 0.3994, 0.3047, 0.2876], ["O", 0.73, 0.4084, 0.9038], ["O", 0.4343, 0.5728, 0.6631], ["O", 0.853, 0.6614, 0.5603], ["O", 0.1949, 0.1833, 0.2284], ["O", 0.3607, 0.8241, 0.961], ["Al", 0.7027, 0.2672, 0.8618], ["O", 0.0121, 0.6681, 0.1374], ["O", 0.5996, 0.7005, 0.538], ["O", 0.5656, 0.2786, 0.7916], ["O", 0.041, 0.3797, 0.3618], ["O", 0.3744, 0.5265, 0.4168], ["Nb", 0.4511, 0.5358, 0.0047], ["Nb", 0.8826, 0.5655, 0.1438], ["Nb", 0.0527, 0.1972, 0.9149], ["Nb", 0.5193, 0.2288, 0.6476], ["O", 0.431, 0.1082, 0.5806], ["O", 0.2403, 0.9563, 0.7857], ["Al", 0.8179, 0.0723, 0.0171], ["Nb", 0.6015, 0.9284, 0.7774], ["O", 0.9229, 0.9871, 0.1182], ["Al", 0.762, 0.1383, 0.6473], ["O", 0.8049, 0.2455, 0.7468], ["Al", 0.5574, 0.6601, 0.672], ["O", 0.1116, 0.0945, 0.0367], ["O", 0.9151, 0.1848, 0.9838], ["O", 0.6706, 0.8459, 0.3305], ["Al", 0.1859, 0.029, 0.4583], ["O", 0.8284, 0.7029, 0.8676], ["O", 0.2407, 0.4821, 0.6072], ["Al", 0.744, 0.3259, 0.4724], ["O", 0.8744, 0.091, 0.5718], ["O", 0.422, 0.5653, 0.1597], ["O", 0.5827, 0.5943, 0.9376], ["O", 0.0527, 0.1025, 0.7944], ["O", 0.2721, 0.7129, 0.7457], ["O", 0.1253, 0.5409, 0.8185], ["O", 0.193, 0.0501, 0.6076], ["Nb", 0.946, 0.6515, 0.4334], ["O", 0.4452, 0.3804, 0.9968], ["O", 0.0017, 0.8821, 0.7197], ["O", 0.0032, 0.3387, 0.8333], ["Nb", 0.368, 0.6296, 0.2988], ["Nb", 0.7693, 0.923, 0.2397], ["Al", 0.5666, 0.7977, 0.4332], ["O", 0.3592, 0.1917, 0.7514], ["O", 0.06, 0.0821, 0.3927], ["O", 0.6491, 0.3636, 0.3638], ["O", 0.4826, 0.0051, 0.1543], ["O", 0.5914, 0.9554, 0.9278], ["O", 0.4407, 0.9683, 0.7453], ["Nb", 0.7446, 0.5644, 0.9084]]}, "structure_after_r2scan": {"lattice_angstrom": [[11.646, 0.018, 0.122], [0.018, 11.851, 0.136], [0.122, 0.136, 11.693]], "sites_fractional": [["Nb", 0.8799, 0.8491, 0.8223], ["O", 0.7096, 0.0174, 0.1247], ["O", 0.8005, 0.4185, 0.5741], ["Nb", 0.3469, 0.8291, 0.8137], ["Al", 0.327, 0.0578, 0.6918], ["Nb", 0.2689, 0.5526, 0.7529], ["O", 0.7439, 0.5918, 0.0771], ["Nb", 0.1189, 0.4008, 0.4955], ["Al", 0.2856, 0.2259, 0.3376], ["O", 0.968, 0.1898, 0.2085], ["Al", 0.7905, 0.5516, 0.6423], ["O", 0.004, 0.7817, 0.3708], ["O", 0.8846, 0.4977, 0.7513], ["Al", 0.9032, 0.3515, 0.6997], ["Al", 0.1061, 0.9878, 0.7202], ["Al", 0.4519, 0.0445, 0.4451], ["Nb", 0.9941, 0.8305, 0.1081], ["O", 0.4659, 0.3523, 0.571], ["Al", 0.9406, 0.3132, 0.2826], ["O", 0.6761, 0.5848, 0.7355], ["O", 0.738, 0.8624, 0.7351], ["O", 0.8952, 0.4123, 0.1809], ["O", 0.2268, 0.7016, 0.2903], ["Nb", 0.3565, 0.2788, 0.8931], ["O", 0.3149, 0.0904, 0.3969], ["O", 0.8658, 0.5863, 0.3126], ["Al", 0.994, 0.484, 0.8559], ["O", 0.2057, 0.2724, 0.9401], ["O", 0.3366, 0.4103, 0.7969], ["O", 0.8353, 0.9707, 0.9047], ["O", 0.0708, 0.5619, 0.4736], ["O", 0.1134, 0.9051, 0.2032], ["O", 0.6683, 0.2298, 0.5654], ["O", 0.5135, 0.7747, 0.7682], ["Nb", 0.5508, 0.0814, 0.0547], ["O", 0.002, 0.8299, 0.9544], ["O", 0.4925, 0.9141, 0.4844], ["O", 0.8432, 0.7942, 0.1728], ["O", 0.5557, 0.1308, 0.3742], ["Al", 0.3899, 0.4799, 0.553], ["O", 0.2062, 0.8882, 0.4394], ["O", 0.8448, 0.0121, 0.3454], ["O", 0.6371, 0.0738, 0.7121], ["O", 0.431, 0.1581, 0.9755], ["Nb", 0.0829, 0.0859, 0.1898], ["O", 0.8586, 0.2502, 0.3996], ["O", 0.0197, 0.3357, 0.6006], ["O", 0.918, 0.5257, 0.9757], ["O", 0.4734, 0.7364, 0.3337], ["Al", 0.9157, 0.1062, 0.4345], ["O", 0.236, 0.3016, 0.4563], ["O", 0.3379, 0.5916, 0.9076], ["Al", 0.147, 0.8207, 0.3313], ["O", 0.6987, 0.1525, 0.9557], ["O", 0.5944, 0.2218, 0.1426], ["Nb", 0.5559, 0.2612, 0.2885], ["O", 0.4039, 0.3031, 0.2861], ["O", 0.7266, 0.4064, 0.9077], ["O", 0.4339, 0.5727, 0.6587], ["O", 0.8549, 0.6588, 0.5598], ["O", 0.2004, 0.1806, 0.2262], ["O", 0.3484, 0.8156, 0.9598], ["Al", 0.6987, 0.2683, 0.8638], ["O", 0.0133, 0.6674, 0.1341], ["O", 0.6014, 0.7021, 0.5397], ["O", 0.5618, 0.2811, 0.7941], ["O", 0.0502, 0.3768, 0.356], ["O", 0.3768, 0.5253, 0.4115], ["Nb", 0.4483, 0.5405, 0.0012], ["Nb", 0.8846, 0.5638, 0.1433], ["Nb", 0.052, 0.197, 0.9135], ["Nb", 0.518, 0.2293, 0.6503], ["O", 0.4319, 0.1107, 0.5811], ["O", 0.2366, 0.9562, 0.7887], ["Al", 0.8167, 0.0697, 0.0165], ["Nb", 0.5969, 0.929, 0.7824], ["O", 0.924, 0.9854, 0.1191], ["Al", 0.7613, 0.1385, 0.6517], ["O", 0.803, 0.2458, 0.7482], ["Al", 0.5559, 0.6612, 0.6745], ["O", 0.1143, 0.093, 0.0342], ["O", 0.9141, 0.1831, 0.9866], ["O", 0.6725, 0.8491, 0.3347], ["Al", 0.1872, 0.0279, 0.4603], ["O", 0.8311, 0.7001, 0.8633], ["O", 0.2418, 0.4806, 0.6014], ["Al", 0.7461, 0.3261, 0.4717], ["O", 0.8743, 0.0884, 0.5758], ["O", 0.4151, 0.5757, 0.1545], ["O", 0.585, 0.5962, 0.9403], ["O", 0.0507, 0.1033, 0.7946], ["O", 0.2675, 0.715, 0.7355], ["O", 0.1216, 0.5431, 0.8108], ["O", 0.1941, 0.0524, 0.6085], ["Nb", 0.9466, 0.6485, 0.4301], ["O", 0.4403, 0.3867, 0.9944], ["O", 0.9999, 0.8841, 0.719], ["O", 0.0018, 0.338, 0.8306], ["Nb", 0.3692, 0.6352, 0.2981], ["Nb", 0.7736, 0.9251, 0.2423], ["Al", 0.5652, 0.7997, 0.4356], ["O", 0.361, 0.1896, 0.7554], ["O", 0.0619, 0.0809, 0.3942], ["O", 0.6538, 0.3631, 0.3609], ["O", 0.4786, 0.012, 0.1656], ["O", 0.582, 0.9554, 0.9335], ["O", 0.4375, 0.9644, 0.7434], ["Nb", 0.7471, 0.5609, 0.9081]]}, "run_times": ["r²SCAN and HSE06 on the channel in our DFT code, 2 runs (3 to 12 atoms): 24 to 45 s each on 16 vCPUs (AMD EPYC, Intel Xeon).", "melt and quench of the film with PET-MAD, 16 runs (138 atoms): 1,612 to 2,773 s each on 4 vCPUs (AMD EPYC).", "relaxation of the sheet on the film with PET-MAD and D3, 16 runs (174 atoms): 408 to 718 s each on 4 vCPUs (AMD EPYC).", "r²SCAN+rVV10 relaxation of the stack in our DFT code, 16 runs (174 atoms): 78 to 182 s each on 16 vCPUs (AMD EPYC).", "melt, quench and vibrations of the glass with PET-MAD, on its energy's gradient, 6 runs (108 atoms): 4,153 to 4,322 s each on 4 vCPUs (AMD EPYC).", "r²SCAN relaxation of the glass in our DFT code, 6 runs (108 atoms): 162 to 330 s each on 16 vCPUs (AMD EPYC, Intel Xeon).", "levels of the glass in our DFT code, once with HSE06 and twice with dielectric-dependent PBE0, 6 runs (108 atoms): 221 to 320 s each on 16 vCPUs (AMD EPYC, Intel Xeon)."]}